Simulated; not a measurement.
{"formula": "Sr2TbCu2GaO7", "space_group": "Ima2", "property": "electric field gradients and quadrupole couplings", "method": {"name": "r²SCAN+U (U = 3 eV on Cu)", "program": "our DFT code", "known_error": "In our tests on 74 crystals, none a known magnet or with a U, 83 quadrupole couplings lay typically 10% from the measured ones, but small ones can be far off, and in four salts with nearly degenerate d orbitals Fe's Mössbauer splittings were mostly 1.6 to 3 times too large."}, "notes": ["The gradients are for atoms at rest. Vzz is the tensor's principal value of largest size. A coupling is the size of eQVzz/h, for the isotope's tabulated quadrupole moment Q (Stone, IAEA, INDC(NDS)-0833, 2021). A site's number counts its element's sites in the structure's order.", "The gradients are those of the magnetic state, whose order, uneven filling of the orbitals or slight distortion can give a site a gradient or an asymmetry that the structure's symmetry forbids. Where it makes a site's atoms differ, the largest is given. An NQR line leaves out the hyperfine field of that order, which would split it.", "Any hyperfine field from the 4f moments of Tb is left out.", "The remaining notes are on the crystal's structure and ground state.", "Tb is calculated as trivalent, with its 4f electrons held in the core, so their moment and levels are left out. Its PAW file is pslibrary's, regenerated with an added f projector that was set by agreement with VASP.", "Tb's filled 4f level can really lie above the anions' bands, and narrow the gap greatly.", "In our tests on ten oxides and oxychlorides of divalent Cu, the gap in r²SCAN with a U missed measured ones by 0.4 eV on average, and was from 1.0 too narrow to 0.4 too wide.", "r²SCAN+U can choose the wrong magnetic order, or give one to a crystal that really has none."], "caution": "Some of these results are doubtful; see the notes after them.", "values": {"sites": {"Sr": {"Vzz_1e21_V_per_m2": -3.23, "asymmetry": 0.58, "isotope": "87Sr", "quadrupole_coupling_size_MHz": 23.8, "highest_NQR_line_MHz": 3.86}, "Tb": {"Vzz_1e21_V_per_m2": null}, "Cu": {"Vzz_1e21_V_per_m2": -9.81, "asymmetry": 0.04, "Vzz_axis": "along a", "isotope": "63Cu", "quadrupole_coupling_size_MHz": 52.2, "highest_NQR_line_MHz": 26.1}, "Ga": {"Vzz_1e21_V_per_m2": -9.28, "asymmetry": 0.19, "isotope": "69Ga", "quadrupole_coupling_size_MHz": 38.4, "highest_NQR_line_MHz": 19.3}, "O1": {"Vzz_1e21_V_per_m2": 6.86, "asymmetry": 0.84, "isotope": "17O", "quadrupole_coupling_size_MHz": 4.25, "highest_NQR_line_MHz": 1.15}, "O2": {"Vzz_1e21_V_per_m2": 9.46, "asymmetry": 0.24, "isotope": "17O", "quadrupole_coupling_size_MHz": 5.86, "highest_NQR_line_MHz": 1.74}, "O3": {"Vzz_1e21_V_per_m2": 9.54, "asymmetry": 0.26, "isotope": "17O", "quadrupole_coupling_size_MHz": 5.91, "highest_NQR_line_MHz": 1.75}, "O4": {"Vzz_1e21_V_per_m2": 7.24, "asymmetry": 0.17, "isotope": "17O", "quadrupole_coupling_size_MHz": 4.48, "highest_NQR_line_MHz": 1.34}}}, "structure": {"cell": {"a": 22.845, "b": 5.484, "c": 5.39}, "sites": [["Sr", "8c", 0.1508, 0.0158, 0], ["Tb", "4a", 0, 0, 0.0029], ["Cu", "8c", 0.0729, 0.5007, 0.0033], ["Ga", "4b", 0.25, 0.5703, 0.9612], ["O", "4b", 0.25, 0.619, 0.6127], ["O", "8c", 0.0623, 0.2464, 0.25], ["O", "8c", 0.0647, 0.7528, 0.7563], ["O", "8c", 0.1762, 0.0433, 0.5257]], "relaxed_in": "r²SCAN+U (U = 3 eV on Cu)", "starting_structure": "a calculated one from the Materials Project"}, "ground_state": {"method": "r²SCAN+U", "program": "our DFT code", "energy_above_hull_meV_per_atom": 0, "magnetic_order_without_4f_moments": "antiferromagnetic"}, "notes_on_the_results": {"notes": ["In 10²¹ V/m², Vzz comes out as −5.74 (asymmetry 0.19) at Tb. That isn't given as a value, since the 4f electrons are frozen as a round shell, which leaves out their own gradient.", "Among the atoms of Cu, Vzz lies along 4 different directions.", "By Löwdin's projections, Cu's d orbitals hold 9.32 electrons, and dxy + dx²−y² − (dxz + dyz)/2 − dz² is −0.55, with z along the axis of Vzz. These counts move charge from anions to cations, so they compare only between sites with like neighbours, and to about 0.03 electron. A positive imbalance makes Vzz more positive, but uneven p orbitals, which aren't counted, often outweigh it.", "Where the asymmetry is near 1, Vzz's sign and axis say little.", "The remaining notes are on the crystal's structure and ground state.", "The electrons with a U may settle in several states, and this is the lowest that a search found in this cell."]}, "run_times": {"this_property": ["Our DFT code, r²SCAN+U single point with electric field gradients (26 atoms, 147 k-points, spin-polarised): 2.3 min on 16 vCPUs (AMD EPYC).", "Our DFT code, r²SCAN+U single point (26 atoms, 147 k-points, spin-polarised): 1.9 min on 16 vCPUs (AMD EPYC).", "Together these used 66 vCPU-minutes."]}}